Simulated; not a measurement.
{"formula": "Na2MnU2(C2O4)6·4H2O", "space_group": "P-1", "property": "electric field gradients and quadrupole couplings", "method": {"name": "r²SCAN+U (U = 1.7 eV on Mn and 1 eV on uranium)", "program": "dft", "known_error": "In our tests on 74 crystals, none a known magnet or with a U, 83 quadrupole couplings lay typically 10% from the measured ones, but small ones can be far off, and in four salts with nearly degenerate d orbitals Fe's Mössbauer splittings were mostly 1.6 to 3 times too large."}, "notes": ["The gradients are for atoms at rest. Vzz is the tensor's principal value of largest size. A coupling is the size of eQVzz/h, for the isotope's tabulated quadrupole moment Q (Stone, IAEA, INDC(NDS)-0833, 2021). A site's number counts its element's sites in the structure's order.", "Spin–orbit coupling is left out, which can move the gradients at and beside U. In our tests it moved some heavy elements' by next to nothing, and Bi's in Bi₂Se₃ by over half.", "The gradients are those of the magnetic state, whose order, uneven filling of the orbitals or slight distortion can give a site a gradient or an asymmetry that the structure's symmetry forbids. Where it makes a site's atoms differ, the largest is given. An NQR line leaves out the hyperfine field of that order, which would split it.", "Our tests had no ²H. Where water or a CH₃, NH₃ or NH₄ group turns, a measured coupling is an average, and can be far smaller.", "The remaining notes are on the crystal's structure and ground state.", "The ground state's moments on uranium are the spins alone, without the orbital moments that spin–orbit coupling brings. The real moments on uranium, and their order, may be quite different, or they may vanish.", "In our tests on oxides, the gap in r²SCAN with a U missed measured ones by 0.5 eV on average, and was about as often too wide as too narrow.", "r²SCAN+U can choose the wrong magnetic order, or give one to a crystal that really has none."], "caution": "Some of these results are doubtful; see the notes after them.", "structure": {"cell": {"a": 6.466, "b": 7.861, "c": 12.796, "alpha": 75.73, "beta": 85.05, "gamma": 68.97}, "sites": [["Na", "2i", 0.2492, 0.8357, 0.2874], ["Mn", "1a", 0, 0, 0], ["U", "2i", 0.265, 0.3375, 0.3033], ["H", "2i", 0.1701, 0.2038, 0.8168], ["H", "2i", 0.2517, -0.0062, 0.8066], ["H", "2i", 0.3357, 0.0509, 0.1007], ["H", "2i", 0.4328, 0.8481, 0.0772], ["C", "2i", 0.0267, 0.5901, 0.4787], ["C", "2i", 0.1895, 0.7516, 0.7256], ["C", "2i", 0.202, 0.5845, 0.057], ["C", "2i", 0.2814, 0.5457, 0.72], ["C", "2i", 0.3081, 0.3822, 0.0418], ["C", "2i", 0.4729, 0.9317, 0.4744], ["O", "2i", 0.0167, 0.171, 0.2723], ["O", "2i", 0.0412, 0.2873, 0.4682], ["O", "2i", 0.1368, 0.5987, 0.3928], ["O", "2i", 0.1395, 0.7175, 0.9773], ["O", "2i", 0.1432, 0.466, 0.7253], ["O", "2i", 0.1947, 0.0761, 0.8567], ["O", "2i", 0.1871, 0.5971, 0.1544], ["O", "2i", 0.299, 0.9405, 0.0999], ["O", "2i", 0.3329, 0.2582, 0.131], ["O", "2i", 0.3299, 0.827, 0.7283], ["O", "2i", 0.36, 0.3528, 0.9517], ["O", "2i", 0.3855, -0.001, 0.3819], ["O", "2i", 0.4822, 0.2329, 0.4728], ["O", "2i", 0.4872, 0.4745, 0.7109]], "relaxed_in": "r²SCAN+U (U = 1.7 eV on Mn and 1 eV on uranium)", "starting_structure": "a measured one from the Crystallography Open Database"}, "values": {"sites": {"Na": {"Vzz_1e21_V_per_m2": 1.05, "asymmetry": 0.63, "Vzz_axis": "at 68° to its shortest bond (to O)", "isotope": "23Na", "quadrupole_coupling_size_MHz": 2.64, "highest_NQR_line_MHz": 1.4}, "Mn": {"Vzz_1e21_V_per_m2": -1.82, "asymmetry": 0.71, "isotope": "55Mn", "quadrupole_coupling_size_MHz": 14.5, "highest_NQR_line_MHz": 4.02}, "U": {"Vzz_1e21_V_per_m2": null}, "H1": {"Vzz_1e21_V_per_m2": 3.89, "asymmetry": 0.12, "isotope": "2H", "quadrupole_coupling_size_MHz": 0.269, "highest_NQR_line_MHz": 0.21}, "H2": {"Vzz_1e21_V_per_m2": 3.42, "asymmetry": 0.13, "isotope": "2H", "quadrupole_coupling_size_MHz": 0.237, "highest_NQR_line_MHz": 0.185}, "H3": {"Vzz_1e21_V_per_m2": 3.38, "asymmetry": 0.09, "isotope": "2H", "quadrupole_coupling_size_MHz": 0.234, "highest_NQR_line_MHz": 0.181}, "H4": {"Vzz_1e21_V_per_m2": 3.25, "asymmetry": 0.11, "isotope": "2H", "quadrupole_coupling_size_MHz": 0.224, "highest_NQR_line_MHz": 0.174}, "C1": {"Vzz_1e21_V_per_m2": 3.62, "asymmetry": 0.31}, "C2": {"Vzz_1e21_V_per_m2": 3.81, "asymmetry": 0.37}, "C3": {"Vzz_1e21_V_per_m2": 3.69, "asymmetry": 0.42}, "C4": {"Vzz_1e21_V_per_m2": 3.66, "asymmetry": 0.28}, "C5": {"Vzz_1e21_V_per_m2": 3.55, "asymmetry": 0.49}, "C6": {"Vzz_1e21_V_per_m2": 3.62, "asymmetry": 0.31}, "O1": {"Vzz_1e21_V_per_m2": -10.9, "asymmetry": 0.68, "isotope": "17O", "quadrupole_coupling_size_MHz": 6.76, "highest_NQR_line_MHz": 1.88}, "O2": {"Vzz_1e21_V_per_m2": -11.5, "asymmetry": 0.56, "isotope": "17O", "quadrupole_coupling_size_MHz": 7.1, "highest_NQR_line_MHz": 2.02}, "O3": {"Vzz_1e21_V_per_m2": -10.6, "asymmetry": 0.83, "isotope": "17O", "quadrupole_coupling_size_MHz": 6.56, "highest_NQR_line_MHz": 1.79}, "O4": {"Vzz_1e21_V_per_m2": -12.3, "asymmetry": 0.44, "isotope": "17O", "quadrupole_coupling_size_MHz": 7.64, "highest_NQR_line_MHz": 2.21}, "O5": {"Vzz_1e21_V_per_m2": -11.0, "asymmetry": 0.65, "isotope": "17O", "quadrupole_coupling_size_MHz": 6.84, "highest_NQR_line_MHz": 1.92}, "O6": {"Vzz_1e21_V_per_m2": -14.5, "asymmetry": 0.7, "isotope": "17O", "quadrupole_coupling_size_MHz": 9.0, "highest_NQR_line_MHz": 2.5}, "O7": {"Vzz_1e21_V_per_m2": -11.0, "asymmetry": 0.83, "isotope": "17O", "quadrupole_coupling_size_MHz": 6.81, "highest_NQR_line_MHz": 1.85}, "O8": {"Vzz_1e21_V_per_m2": -12.3, "asymmetry": 0.82, "isotope": "17O", "quadrupole_coupling_size_MHz": 7.6, "highest_NQR_line_MHz": 2.07}, "O9": {"Vzz_1e21_V_per_m2": 10.3, "asymmetry": 0.91, "isotope": "17O", "quadrupole_coupling_size_MHz": 6.36, "highest_NQR_line_MHz": 1.71}, "O10": {"Vzz_1e21_V_per_m2": -10.7, "asymmetry": 0.74, "isotope": "17O", "quadrupole_coupling_size_MHz": 6.61, "highest_NQR_line_MHz": 1.82}, "O11": {"Vzz_1e21_V_per_m2": -13.8, "asymmetry": 0.14, "isotope": "17O", "quadrupole_coupling_size_MHz": 8.57, "highest_NQR_line_MHz": 2.56}, "O12": {"Vzz_1e21_V_per_m2": -10.6, "asymmetry": 0.83, "isotope": "17O", "quadrupole_coupling_size_MHz": 6.59, "highest_NQR_line_MHz": 1.79}, "O13": {"Vzz_1e21_V_per_m2": -11.6, "asymmetry": 0.53, "isotope": "17O", "quadrupole_coupling_size_MHz": 7.19, "highest_NQR_line_MHz": 2.06}, "O14": {"Vzz_1e21_V_per_m2": -10.8, "asymmetry": 0.71, "isotope": "17O", "quadrupole_coupling_size_MHz": 6.71, "highest_NQR_line_MHz": 1.86}}}, "ground_state": {"method": "r²SCAN+U", "program": "dft", "energy_above_hull_meV_per_atom": 46, "magnetic_order": "ferromagnetic", "kind_of_order_is_decided_in_this_method": false}, "notes_on_the_results": {"notes": ["In 10²¹ V/m², Vzz comes out as +14.4 (asymmetry 0.27) at U. That isn't given as a value, since the f shell may be partly filled, and this calculation can't be relied on for which of its orbitals are filled.", "Where the asymmetry is near 1, Vzz's sign and axis say little.", "The remaining notes are on the crystal's structure and ground state.", "The magnetic order is undecided, since the lowest states are too close to rank with confidence.", "The electrons with a U may settle in several states, and this is the lowest that a search found in this cell."]}, "run_times": {"this_property": ["r²SCAN+U single point with electric field gradients (53 atoms, 96 k-points, spin-polarised): 2.7 min on 16 vCPUs (AMD EPYC)."]}}